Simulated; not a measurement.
{"series": "A film of tetragonal (P4mm) PbTiO₃ (001), 17 cation planes thick, at the polar bulk's lattice, between Pd(001) electrodes", "what_changes": "the film's endings", "about": "These values are gathered from the members' own records, and the series may have further members that aren't given here. A pair of members is compared in the methods that have both. The methods disagree on it if two put it in opposite orders, each by more than any stated margin, and it's otherwise too close to tell if one is within that margin. Signs are counted likewise. A percentage is null where the mean size is within the margin. Agreement between methods doesn't show that they're right.", "quantities": [{"quantity": "the electron barrier at the top electrode, with the polarisation pointing towards it, with HSE06's band edges, in eV", "methods_and_checks": ["Each is a shorted, periodic stack at 0 K, relaxed in r²SCAN+rVV10 in VASP from one domain, with interfaces that the learned potential PET-MAD proposed. The other methods are single points on that structure. The electrodes are strained onto the film, by amounts and in cells that can differ between members. An alloy is one ordered arrangement. A stack with an electrode of pure Fe, Co or Ni has collinear spin, and any other has no spin, even if it's magnetic. A barrier is the distance from the Fermi level to the film's band edge, extrapolated to its outermost cations along the straight line of the electrostatic potential at its middle's atoms, whose slope is the field. In a polar (001) fluorite that line is fitted with a tail from each face, which falls to 31% a plane, so its field is the one that the middle would have without the faces' distortions. The values with HSE06's edges are r²SCAN+rVV10's, moved by HSE06's shift of the edge in the film's bulk, so for one bulk their changes are r²SCAN+rVV10's own. These ideal interfaces miss our marks against measured ones, which are rough, oxidised and full of defects. Our 52 barriers with HSE06's edges are a mean of 0.6 eV (28%) off, counting three that we couldn't calculate as wholly wrong, and their changes between electrodes 0.47 eV (94%), with 71% of signs right. In GaN the Fermi level always came out too near the valence band, by up to 1.2 eV. In our own tests, HSE06 in the whole stack differed from its edges alone by a mean of 0.15 eV, and by up to 0.7 (25%). An electrode twice as thick moved two stacks' barriers by up to 0.07 eV (3%), and Quantum ESPRESSO matched VASP's PBEsol barriers to a mean of 0.01 eV (under 1%). Faces of nearly the same energy can have very different barriers, and the search can miss a lower one. Between HfO₂, Hf₀.₅Zr₀.₅O₂ and ZrO₂ on one electrode, beyond the usual shift between those films, 30% of the barriers differed by over 0.25 eV (14% of their mean), and the worst by 2.5 eV, which can reverse the change on switching. So such a difference may come from the face that was found, and not from the film or electrode."], "members": [{"member": "ending in PbO", "HSE06's edges on r²SCAN+rVV10's line-up": 1.19}, {"member": "ending in TiO₂", "note": "It has doubts on spin and carriers that may spill into the film in r²SCAN+rVV10.", "HSE06's edges on r²SCAN+rVV10's line-up": 0.49}]}, {"quantity": "the electron barrier at the top electrode, with the polarisation pointing towards it, in eV", "methods_and_checks": ["Each is a shorted, periodic stack at 0 K, relaxed in r²SCAN+rVV10 in VASP from one domain, with interfaces that the learned potential PET-MAD proposed. The other methods are single points on that structure. The electrodes are strained onto the film, by amounts and in cells that can differ between members. An alloy is one ordered arrangement. A stack with an electrode of pure Fe, Co or Ni has collinear spin, and any other has no spin, even if it's magnetic. A barrier is the distance from the Fermi level to the film's band edge, extrapolated to its outermost cations along the straight line of the electrostatic potential at its middle's atoms, whose slope is the field. In a polar (001) fluorite that line is fitted with a tail from each face, which falls to 31% a plane, so its field is the one that the middle would have without the faces' distortions. These ideal interfaces miss our marks against measured ones, which are rough, oxidised and full of defects. Our 52 barriers with HSE06's edges are a mean of 0.6 eV (28%) off, counting three that we couldn't calculate as wholly wrong, and their changes between electrodes 0.47 eV (94%), with 71% of signs right. In GaN the Fermi level always came out too near the valence band, by up to 1.2 eV. In our own tests, HSE06 in the whole stack differed from its edges alone by a mean of 0.15 eV, and by up to 0.7 (25%). An electrode twice as thick moved two stacks' barriers by up to 0.07 eV (3%), and Quantum ESPRESSO matched VASP's PBEsol barriers to a mean of 0.01 eV (under 1%). Faces of nearly the same energy can have very different barriers, and the search can miss a lower one. Between HfO₂, Hf₀.₅Zr₀.₅O₂ and ZrO₂ on one electrode, beyond the usual shift between those films, 30% of the barriers differed by over 0.25 eV (14% of their mean), and the worst by 2.5 eV, which can reverse the change on switching. So such a difference may come from the face that was found, and not from the film or electrode."], "members": [{"member": "ending in PbO", "r²SCAN+rVV10": 0.67, "PBEsol": 0.54, "LDA": 0.48, "RPBE": 0.55, "TASK": 0.79}, {"member": "ending in TiO₂", "note": "It has doubts on spin and carriers that may spill into the film in r²SCAN+rVV10.", "r²SCAN+rVV10": -0.03, "PBEsol": -0.14, "LDA": -0.16, "RPBE": -0.12, "TASK": 0.04}], "agreement": {"margin": 0.05, "all methods": {"on_each_member's_sign": {"agree": 1, "disagree": 0, "too_close_to_tell": 1}, "on_each_pair's_order": {"agree": 1, "disagree": 0}}, "PBEsol against r²SCAN+rVV10": {"on_each_member's_sign": {"agree": 1, "disagree": 0, "too_close_to_tell": 1}, "on_each_pair's_order": {"agree": 1, "disagree": 0}, "mean_difference": -0.12, "mean_absolute_difference_as_percent_of_the_mean_size": 34.3, "mean_absolute_difference_in_changes_between_members_as_percent_of_their_mean_size": 2.9}, "LDA against r²SCAN+rVV10": {"on_each_member's_sign": {"agree": 1, "disagree": 0, "too_close_to_tell": 1}, "on_each_pair's_order": {"agree": 1, "disagree": 0}, "mean_difference": -0.16, "mean_absolute_difference_as_percent_of_the_mean_size": 45.7, "mean_absolute_difference_in_changes_between_members_as_percent_of_their_mean_size": 8.6}, "RPBE against r²SCAN+rVV10": {"on_each_member's_sign": {"agree": 1, "disagree": 0, "too_close_to_tell": 1}, "on_each_pair's_order": {"agree": 1, "disagree": 0}, "mean_difference": -0.105, "mean_absolute_difference_as_percent_of_the_mean_size": 30.0, "mean_absolute_difference_in_changes_between_members_as_percent_of_their_mean_size": 4.3}, "TASK against r²SCAN+rVV10": {"on_each_member's_sign": {"agree": 1, "disagree": 0, "too_close_to_tell": 1}, "on_each_pair's_order": {"agree": 1, "disagree": 0}, "mean_difference": 0.095, "mean_absolute_difference_as_percent_of_the_mean_size": 27.1, "mean_absolute_difference_in_changes_between_members_as_percent_of_their_mean_size": 7.1}}}, {"quantity": "the electron barrier at the top electrode, with the polarisation pointing away from it, with HSE06's band edges, in eV", "methods_and_checks": ["Each is a shorted, periodic stack at 0 K, relaxed in r²SCAN+rVV10 in VASP from one domain, with interfaces that the learned potential PET-MAD proposed. The other methods are single points on that structure. The electrodes are strained onto the film, by amounts and in cells that can differ between members. An alloy is one ordered arrangement. A stack with an electrode of pure Fe, Co or Ni has collinear spin, and any other has no spin, even if it's magnetic. A barrier is the distance from the Fermi level to the film's band edge, extrapolated to its outermost cations along the straight line of the electrostatic potential at its middle's atoms, whose slope is the field. In a polar (001) fluorite that line is fitted with a tail from each face, which falls to 31% a plane, so its field is the one that the middle would have without the faces' distortions. The values with HSE06's edges are r²SCAN+rVV10's, moved by HSE06's shift of the edge in the film's bulk, so for one bulk their changes are r²SCAN+rVV10's own. These ideal interfaces miss our marks against measured ones, which are rough, oxidised and full of defects. Our 52 barriers with HSE06's edges are a mean of 0.6 eV (28%) off, counting three that we couldn't calculate as wholly wrong, and their changes between electrodes 0.47 eV (94%), with 71% of signs right. In GaN the Fermi level always came out too near the valence band, by up to 1.2 eV. In our own tests, HSE06 in the whole stack differed from its edges alone by a mean of 0.15 eV, and by up to 0.7 (25%). An electrode twice as thick moved two stacks' barriers by up to 0.07 eV (3%), and Quantum ESPRESSO matched VASP's PBEsol barriers to a mean of 0.01 eV (under 1%). Faces of nearly the same energy can have very different barriers, and the search can miss a lower one. Between HfO₂, Hf₀.₅Zr₀.₅O₂ and ZrO₂ on one electrode, beyond the usual shift between those films, 30% of the barriers differed by over 0.25 eV (14% of their mean), and the worst by 2.5 eV, which can reverse the change on switching. So such a difference may come from the face that was found, and not from the film or electrode."], "members": [{"member": "ending in PbO", "HSE06's edges on r²SCAN+rVV10's line-up": 1.98}, {"member": "ending in TiO₂", "note": "It has doubts on spin and carriers that may spill into the film in r²SCAN+rVV10.", "HSE06's edges on r²SCAN+rVV10's line-up": 1.58}]}, {"quantity": "the electron barrier at the top electrode, with the polarisation pointing away from it, in eV", "methods_and_checks": ["Each is a shorted, periodic stack at 0 K, relaxed in r²SCAN+rVV10 in VASP from one domain, with interfaces that the learned potential PET-MAD proposed. The other methods are single points on that structure. The electrodes are strained onto the film, by amounts and in cells that can differ between members. An alloy is one ordered arrangement. A stack with an electrode of pure Fe, Co or Ni has collinear spin, and any other has no spin, even if it's magnetic. A barrier is the distance from the Fermi level to the film's band edge, extrapolated to its outermost cations along the straight line of the electrostatic potential at its middle's atoms, whose slope is the field. In a polar (001) fluorite that line is fitted with a tail from each face, which falls to 31% a plane, so its field is the one that the middle would have without the faces' distortions. These ideal interfaces miss our marks against measured ones, which are rough, oxidised and full of defects. Our 52 barriers with HSE06's edges are a mean of 0.6 eV (28%) off, counting three that we couldn't calculate as wholly wrong, and their changes between electrodes 0.47 eV (94%), with 71% of signs right. In GaN the Fermi level always came out too near the valence band, by up to 1.2 eV. In our own tests, HSE06 in the whole stack differed from its edges alone by a mean of 0.15 eV, and by up to 0.7 (25%). An electrode twice as thick moved two stacks' barriers by up to 0.07 eV (3%), and Quantum ESPRESSO matched VASP's PBEsol barriers to a mean of 0.01 eV (under 1%). Faces of nearly the same energy can have very different barriers, and the search can miss a lower one. Between HfO₂, Hf₀.₅Zr₀.₅O₂ and ZrO₂ on one electrode, beyond the usual shift between those films, 30% of the barriers differed by over 0.25 eV (14% of their mean), and the worst by 2.5 eV, which can reverse the change on switching. So such a difference may come from the face that was found, and not from the film or electrode."], "members": [{"member": "ending in PbO", "r²SCAN+rVV10": 1.46, "PBEsol": 1.24, "LDA": 1.19, "RPBE": 1.28, "TASK": 1.75}, {"member": "ending in TiO₂", "note": "It has doubts on spin and carriers that may spill into the film in r²SCAN+rVV10.", "r²SCAN+rVV10": 1.05, "PBEsol": 0.86, "LDA": 0.81, "RPBE": 0.9, "TASK": 1.29}], "agreement": {"margin": 0.05, "all methods": {"on_each_member's_sign": {"agree": 2, "disagree": 0}, "on_each_pair's_order": {"agree": 1, "disagree": 0}}, "PBEsol against r²SCAN+rVV10": {"on_each_member's_sign": {"agree": 2, "disagree": 0}, "on_each_pair's_order": {"agree": 1, "disagree": 0}, "mean_difference": -0.205, "mean_absolute_difference_as_percent_of_the_mean_size": 16.3, "mean_absolute_difference_in_changes_between_members_as_percent_of_their_mean_size": 7.3}, "LDA against r²SCAN+rVV10": {"on_each_member's_sign": {"agree": 2, "disagree": 0}, "on_each_pair's_order": {"agree": 1, "disagree": 0}, "mean_difference": -0.255, "mean_absolute_difference_as_percent_of_the_mean_size": 20.3, "mean_absolute_difference_in_changes_between_members_as_percent_of_their_mean_size": 7.3}, "RPBE against r²SCAN+rVV10": {"on_each_member's_sign": {"agree": 2, "disagree": 0}, "on_each_pair's_order": {"agree": 1, "disagree": 0}, "mean_difference": -0.165, "mean_absolute_difference_as_percent_of_the_mean_size": 13.1, "mean_absolute_difference_in_changes_between_members_as_percent_of_their_mean_size": 7.3}, "TASK against r²SCAN+rVV10": {"on_each_member's_sign": {"agree": 2, "disagree": 0}, "on_each_pair's_order": {"agree": 1, "disagree": 0}, "mean_difference": 0.265, "mean_absolute_difference_as_percent_of_the_mean_size": 21.1, "mean_absolute_difference_in_changes_between_members_as_percent_of_their_mean_size": 12.2}}}, {"quantity": "the upward polarisation in the film's middle, as a share of the bulk's at the same strain, after relaxing from the upward state", "methods_and_checks": ["Each is a shorted, periodic stack at 0 K, relaxed in r²SCAN+rVV10 in VASP from one domain, with interfaces that the learned potential PET-MAD proposed. The other methods are single points on that structure. The electrodes are strained onto the film, by amounts and in cells that can differ between members. An alloy is one ordered arrangement. A stack with an electrode of pure Fe, Co or Ni has collinear spin, and any other has no spin, even if it's magnetic. The barriers' changes on switching also miss our mark. Eight are a mean of 0.7 eV (130%) from measured ones, which is worse than guessing no change. SrRuO₃'s screening length on BaTiO₃ is 2.1 and 3.4 times two measured ones. An electrode twice as thick moved two stacks' changes by 0.05 eV (14 and 10%). Faces of nearly the same energy can have very different barriers, and the search can miss a lower one. Between HfO₂, Hf₀.₅Zr₀.₅O₂ and ZrO₂ on one electrode, beyond the usual shift between those films, 30% of the barriers differed by over 0.25 eV (14% of their mean), and the worst by 2.5 eV, which can reverse the change on switching. So such a difference may come from the face that was found, and not from the film or electrode."], "members": [{"member": "ending in PbO", "r²SCAN+rVV10": 0.89}, {"member": "ending in TiO₂", "note": "It has doubts on spin and carriers that may spill into the film in r²SCAN+rVV10.", "r²SCAN+rVV10": 0.82}]}, {"quantity": "the top electrode's electron barrier with the polarisation pointing away from it, less that with it pointing towards it, in eV", "methods_and_checks": ["Each is a shorted, periodic stack at 0 K, relaxed in r²SCAN+rVV10 in VASP from one domain, with interfaces that the learned potential PET-MAD proposed. The other methods are single points on that structure. The electrodes are strained onto the film, by amounts and in cells that can differ between members. An alloy is one ordered arrangement. A stack with an electrode of pure Fe, Co or Ni has collinear spin, and any other has no spin, even if it's magnetic. A barrier is the distance from the Fermi level to the film's band edge, extrapolated to its outermost cations along the straight line of the electrostatic potential at its middle's atoms, whose slope is the field. In a polar (001) fluorite that line is fitted with a tail from each face, which falls to 31% a plane, so its field is the one that the middle would have without the faces' distortions. A cubic electrode on a perovskite starts from one registry in both polarities, and otherwise each polarity has its own lowest interfaces. A change in their bonding can outweigh the imperfect screening, and reverse the sign. The barriers' changes on switching also miss our mark. Eight are a mean of 0.7 eV (130%) from measured ones, which is worse than guessing no change. SrRuO₃'s screening length on BaTiO₃ is 2.1 and 3.4 times two measured ones. An electrode twice as thick moved two stacks' changes by 0.05 eV (14 and 10%). Faces of nearly the same energy can have very different barriers, and the search can miss a lower one. Between HfO₂, Hf₀.₅Zr₀.₅O₂ and ZrO₂ on one electrode, beyond the usual shift between those films, 30% of the barriers differed by over 0.25 eV (14% of their mean), and the worst by 2.5 eV, which can reverse the change on switching. So such a difference may come from the face that was found, and not from the film or electrode."], "members": [{"member": "ending in PbO", "r²SCAN+rVV10": 0.79, "PBEsol": 0.69, "LDA": 0.71, "RPBE": 0.73, "TASK": 0.96}, {"member": "ending in TiO₂", "note": "It has doubts on spin and carriers that may spill into the film in r²SCAN+rVV10.", "r²SCAN+rVV10": 1.09, "PBEsol": 1.0, "LDA": 0.98, "RPBE": 1.03, "TASK": 1.26}], "agreement": {"margin": 0.05, "all methods": {"on_each_member's_sign": {"agree": 2, "disagree": 0}, "on_each_pair's_order": {"agree": 1, "disagree": 0}}, "PBEsol against r²SCAN+rVV10": {"on_each_member's_sign": {"agree": 2, "disagree": 0}, "on_each_pair's_order": {"agree": 1, "disagree": 0}, "mean_difference": -0.095, "mean_absolute_difference_as_percent_of_the_mean_size": 10.1, "mean_absolute_difference_in_changes_between_members_as_percent_of_their_mean_size": 3.3}, "LDA against r²SCAN+rVV10": {"on_each_member's_sign": {"agree": 2, "disagree": 0}, "on_each_pair's_order": {"agree": 1, "disagree": 0}, "mean_difference": -0.095, "mean_absolute_difference_as_percent_of_the_mean_size": 10.1, "mean_absolute_difference_in_changes_between_members_as_percent_of_their_mean_size": 10.0}, "RPBE against r²SCAN+rVV10": {"on_each_member's_sign": {"agree": 2, "disagree": 0}, "on_each_pair's_order": {"agree": 1, "disagree": 0}, "mean_difference": -0.06, "mean_absolute_difference_as_percent_of_the_mean_size": 6.4, "mean_absolute_difference_in_changes_between_members_as_percent_of_their_mean_size": 0.0}, "TASK against r²SCAN+rVV10": {"on_each_member's_sign": {"agree": 2, "disagree": 0}, "on_each_pair's_order": {"agree": 1, "disagree": 0}, "mean_difference": 0.17, "mean_absolute_difference_as_percent_of_the_mean_size": 18.1, "mean_absolute_difference_in_changes_between_members_as_percent_of_their_mean_size": 0.0}}}, {"quantity": "the top electrode's effective screening length, in Å", "methods_and_checks": ["Each is a shorted, periodic stack at 0 K, relaxed in r²SCAN+rVV10 in VASP from one domain, with interfaces that the learned potential PET-MAD proposed. The other methods are single points on that structure. The electrodes are strained onto the film, by amounts and in cells that can differ between members. An alloy is one ordered arrangement. A stack with an electrode of pure Fe, Co or Ni has collinear spin, and any other has no spin, even if it's magnetic. A barrier is the distance from the Fermi level to the film's band edge, extrapolated to its outermost cations along the straight line of the electrostatic potential at its middle's atoms, whose slope is the field. In a polar (001) fluorite that line is fitted with a tail from each face, which falls to 31% a plane, so its field is the one that the middle would have without the faces' distortions. The effective screening length is ε₀ times the barrier's change on switching, over the displacement field's. A cubic electrode on a perovskite starts from one registry in both polarities, and otherwise each polarity has its own lowest interfaces. A change in their bonding can outweigh the imperfect screening, and reverse the sign. The barriers' changes on switching also miss our mark. Eight are a mean of 0.7 eV (130%) from measured ones, which is worse than guessing no change. SrRuO₃'s screening length on BaTiO₃ is 2.1 and 3.4 times two measured ones. An electrode twice as thick moved two stacks' changes by 0.05 eV (14 and 10%). Faces of nearly the same energy can have very different barriers, and the search can miss a lower one. Between HfO₂, Hf₀.₅Zr₀.₅O₂ and ZrO₂ on one electrode, beyond the usual shift between those films, 30% of the barriers differed by over 0.25 eV (14% of their mean), and the worst by 2.5 eV, which can reverse the change on switching. So such a difference may come from the face that was found, and not from the film or electrode."], "members": [{"member": "ending in PbO", "r²SCAN+rVV10": 0.043}, {"member": "ending in TiO₂", "note": "It has doubts on spin and carriers that may spill into the film in r²SCAN+rVV10.", "r²SCAN+rVV10": 0.066}]}, {"quantity": "the field along the polarisation, in MV/cm", "methods_and_checks": ["Each is a shorted, periodic stack at 0 K, relaxed in r²SCAN+rVV10 in VASP from one domain, with interfaces that the learned potential PET-MAD proposed. The other methods are single points on that structure. The electrodes are strained onto the film, by amounts and in cells that can differ between members. An alloy is one ordered arrangement. A stack with an electrode of pure Fe, Co or Ni has collinear spin, and any other has no spin, even if it's magnetic. A barrier is the distance from the Fermi level to the film's band edge, extrapolated to its outermost cations along the straight line of the electrostatic potential at its middle's atoms, whose slope is the field. In a polar (001) fluorite that line is fitted with a tail from each face, which falls to 31% a plane, so its field is the one that the middle would have without the faces' distortions. A cubic electrode on a perovskite starts from one registry in both polarities, and otherwise each polarity has its own lowest interfaces. A change in their bonding can outweigh the imperfect screening, and reverse the sign. The barriers' changes on switching also miss our mark. Eight are a mean of 0.7 eV (130%) from measured ones, which is worse than guessing no change. SrRuO₃'s screening length on BaTiO₃ is 2.1 and 3.4 times two measured ones. An electrode twice as thick moved two stacks' changes by 0.05 eV (14 and 10%). Faces of nearly the same energy can have very different barriers, and the search can miss a lower one. Between HfO₂, Hf₀.₅Zr₀.₅O₂ and ZrO₂ on one electrode, beyond the usual shift between those films, 30% of the barriers differed by over 0.25 eV (14% of their mean), and the worst by 2.5 eV, which can reverse the change on switching. So such a difference may come from the face that was found, and not from the film or electrode."], "members": [{"member": "ending in PbO", "r²SCAN+rVV10": -2.38, "PBEsol": -2.1, "LDA": -2.14, "RPBE": -2.21, "TASK": -2.91}, {"member": "ending in TiO₂", "note": "It has doubts on spin and carriers that may spill into the film in r²SCAN+rVV10.", "r²SCAN+rVV10": -3.33, "PBEsol": -3.05, "LDA": -2.99, "RPBE": -3.14, "TASK": -3.84}], "agreement": {"margin": 0.3, "all methods": {"on_each_member's_sign": {"agree": 2, "disagree": 0}, "on_each_pair's_order": {"agree": 1, "disagree": 0}}, "PBEsol against r²SCAN+rVV10": {"on_each_member's_sign": {"agree": 2, "disagree": 0}, "on_each_pair's_order": {"agree": 1, "disagree": 0}, "mean_difference": 0.28, "mean_absolute_difference_as_percent_of_the_mean_size": 9.8, "mean_absolute_difference_in_changes_between_members_as_percent_of_their_mean_size": 0.0}, "LDA against r²SCAN+rVV10": {"on_each_member's_sign": {"agree": 2, "disagree": 0}, "on_each_pair's_order": {"agree": 1, "disagree": 0}, "mean_difference": 0.29, "mean_absolute_difference_as_percent_of_the_mean_size": 10.2, "mean_absolute_difference_in_changes_between_members_as_percent_of_their_mean_size": 10.5}, "RPBE against r²SCAN+rVV10": {"on_each_member's_sign": {"agree": 2, "disagree": 0}, "on_each_pair's_order": {"agree": 1, "disagree": 0}, "mean_difference": 0.18, "mean_absolute_difference_as_percent_of_the_mean_size": 6.3, "mean_absolute_difference_in_changes_between_members_as_percent_of_their_mean_size": 2.1}, "TASK against r²SCAN+rVV10": {"on_each_member's_sign": {"agree": 2, "disagree": 0}, "on_each_pair's_order": {"agree": 1, "disagree": 0}, "mean_difference": -0.52, "mean_absolute_difference_as_percent_of_the_mean_size": 18.2, "mean_absolute_difference_in_changes_between_members_as_percent_of_their_mean_size": 2.1}}}]}